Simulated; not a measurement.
{"formula": "MgRhZn4", "space_group": "Pmma", "property": "optical response and colour of a metal", "method": {"name": "r²SCAN", "program": "dft", "known_error": "In our tests on 21 metals, its reflectance near 633 nm missed the measured one by 4 percentage points in the median, but by 19 to 28 in copper, TiN and AuAl₂, and in an earlier test by 38 in VN."}, "notes": ["The spectrum is that of independent particles, without local fields or spin–orbit coupling. The free electrons' damping isn't calculated, but taken as 0.1 eV. The transitions between bands are smeared by 0.1 eV, and their lifetimes, which would smooth peaks and dips, are left out.", "A reflectance is a flat surface's at normal incidence, and the colour is that of its mirror reflection in daylight. They and ε are means over polarisations. The film is free-standing and has that mean ε, and the sunlight is AM1.5G. The sphere is far smaller than the wavelength, and a value for a range is a mean over photon energy. The dip is the lowest clear local minimum from 390 to 750 nm, and its place is only rough.", "The lowest plasmon is taken as the first energy at which ε₁ rises through zero with an ε₂ under 2, or under 5 if that zero is sharp. The strongest peak of energy loss can lie far higher. Over 8 eV ε₁ often grazes zero, so the plasmon can be many eV wide, and another zero could have counted. Its energy hasn't been tested against measurement."], "values": {"unscreened_plasma_energy_of_free_electrons_eV": 5.54, "least_unscreened_plasma_energy_over_polarisations_eV": 4.84, "polarisation_of_plasmon_and_onset": "along a", "lowest_plasmon_eV": 13.18, "interband_onset_eV": null, "reflectance_percent": {"450 nm": 56, "550 nm": 56, "633 nm": 62, "650 nm": 64}, "permittivity_at_633_nm": {"ε1": -7.8, "ε2": 15}, "dip_in_reflectance": {"wavelength_nm": 420, "reflectance_percent": 56}, "interband_ε2": {"0.5 eV": 92, "0.75 eV": 60, "1 eV": 44, "1.25 eV": 33, "1.5 eV": 23, "2 eV": 14, "3 eV": 16, "5 eV": 5.1}, "plasmonic_quality_−ε1/ε2_at_633_nm": 0.53, "colour_CIELAB": {"L*": 80, "a*": 2, "b*": 1, "C*": 2}, "sunlight_absorbed_by_an_opaque_piece_percent": 32, "daylight_through_a_10_nm_film_percent": 26, "width_of_hyperbolic_range_eV": 0.0, "absorption_of_a_small_sphere_in_water_um2_per_um3": {"400 to 700 nm": 15, "700 to 1350 nm": 3.9}, "mean_interband_ε2_from_800_to_2500_nm": 47}, "structure": {"cell": {"a": 8.582, "b": 2.922, "c": 7.261}, "sites": [["Mg", "2e", 0.25, 0, 0.4503], ["Rh", "2e", 0.25, 0, 0.8209], ["Zn", "2a", 0, 0, 0], ["Zn", "2f", 0.25, 0.5, 0.117], ["Zn", "4j", 0.0295, 0.5, 0.6801]], "relaxed_in": "r²SCAN", "starting_structure": "a calculated one from the Alexandria database"}, "ground_state": {"method": "r²SCAN", "program": "dft", "energy_above_hull_meV_per_atom": 117, "magnetic_order": "none"}, "notes_on_the_results": {"notes": ["The free electrons' plasma energy is 5.54 eV (6.3 along a, 4.8 along b and 5.4 along c). The plasmon is given for light polarised along a, where the crystal conducts best. With the transitions between bands, the lowest plasmon lies at 13.18 eV, where that polarisation's ε₁ rises through zero and ε₂, with the free electrons' part, is 0.99.", "For light polarised along a, the ε₂ of the transitions between bands is already over 1 at 0.3 eV, the lowest energy that is looked at, so no onset is given. A clear window, in which it stays under 1 just above the plasmon, is looked for only where the plasmon lies under 5 eV.", "At 633 nm, by axis, ε is −14 + 13i along a, −0.38 + 15i along b and −9.4 + 16i along c. Depending on the polarisation, it reflects 72% along a, 50% along b and 64% along c, a contrast of 22 points.", "The absorption of a small sphere of it in water has no strong, clear peak between 0.5 and 5 eV, but rises to 96 μm² per μm³ by 5 eV. The sphere's plasmon needs ε₁ near −3.5 and a small ε₂.", "From 1.98 eV to 3.14 eV, ε₁ is negative for one polarisation and positive for another. But to count as hyperbolic it has to be larger in size than ε₂ in both, and no such range is 0.05 eV wide. Within that stretch it comes nearest at 2.24 eV, where ε is −8.0 + 14i along a, 4.4 + 17i along b and −5.6 + 18i along c."]}, "run_times": {"this_property": ["r²SCAN single point with independent-particle optics (12 atoms, 360 k-points, 180-point k-mesh for the optics, 144 bands, k·p interpolation between the k-points): 69 s on 4 vCPUs (AMD EPYC)."]}}